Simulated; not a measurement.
{"formula": "Y2RuGaC", "space_group": "P4/mmm", "property": "Mössbauer parameters", "of": {"nucleus": "99Ru"}, "method": {"name": "r²SCAN", "program": "dft", "known_error": "In our tests its isomer shifts missed 11 measured ones by 0.06 mm/s on average, of a range of 1.9."}, "notes": ["The parameters are for atoms at rest. Velocities are for the γ ray of 89.4 keV. The coupling is eQVzz, for the excited level's tabulated quadrupole moment Q of +231 mb (Stone, IAEA, INDC(NDS)-0833, 2021).", "The isomer shift is against Ru metal, from the density at the nucleus by a straight line that is fitted to the measured shifts of 11 sites. Four of those are complex ions, which we calculated in salts of our own choice. We haven't compared this nucleus's calculated couplings with measured ones."], "values": {"sites": {"Ru": {"isomer_shift_mm_per_s": -0.12, "quadrupole_coupling_mm_per_s": -1.82, "Vzz_1e21_V_per_m2": -23.5, "asymmetry": 0, "Vzz_axis": "along c (towards a neighbouring C)"}}}, "structure": {"cell": {"a": 4.938, "c": 3.886}, "sites": [["Y", "2e", 0, 0.5, 0.5], ["Ru", "1a", 0, 0, 0], ["Ga", "1c", 0.5, 0.5, 0], ["C", "1b", 0, 0, 0.5]], "relaxed_in": "r²SCAN", "starting_structure": "a calculated one from the Alexandria database"}, "ground_state": {"method": "r²SCAN", "program": "dft", "energy_above_hull_meV_per_atom": 59, "magnetic_order": "none"}, "notes_on_the_results": {"notes": ["By Löwdin's projections, Ru's d orbitals hold 7.15 electrons, and dxy + dx²−y² − (dxz + dyz)/2 − dz² is +0.62, with z along the axis of Vzz. These counts move charge from anions to cations, so they compare only between sites with like neighbours, and to about 0.03 electron. A positive imbalance makes Vzz more positive, but uneven p orbitals, which aren't counted, often outweigh it."]}, "run_times": {"this_property": ["r²SCAN single point with electric field gradients, 2 runs (5 atoms): 15 s (1,936 k-points) and 27 s (4,032 k-points) on 4 vCPUs (AMD EPYC).", "r²SCAN single point (5 atoms, 882 k-points): 12 s on 4 vCPUs (AMD EPYC).", "Together these used 3.6 vCPU-minutes."]}}